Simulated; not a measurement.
{"formula": "C9H14N4O3", "space_group": "Pc", "property": "Bader charges", "method": {"name": "r²SCAN+rVV10, with Bader's analysis of the density", "program": "our DFT code", "known_error": "In our tests on over 100 crystals, our DFT code's and VASP's mean charges of an element differed by 0.01 e in the median, and by about 0.3 e at most, in perchlorates, where our DFT code's match a calculation with all the electrons."}, "notes": ["Sites are numbered by element in the order of the structure's list, and are given only where an element's atoms differ by 0.05 e or more.", "A Bader charge is not an oxidation state: in a salt it's usually smaller, and in an alloy it also counts how the atoms share the space.", "Our own script averages the atoms' charges, and gives any maximum of the density on a bond between two like atoms of a non-metal or metalloid to those atoms.", "The remaining notes are on the crystal's structure and ground state.", "In a crystal of molecules, the gap in r²SCAN+rVV10 was typically 35 to 45% narrower than by G₀W₀ in our tests."], "values": {"mean_charges_e": {"C": 0.6, "H": 0.06, "O": -1.15, "N": -0.71}, "charges_of_unlike_sites_e": {"C1": 0.5, "C2": 0.47, "C3": 0.32, "C4": 0.46, "C5": 0.51, "C6": 0.5, "C7": 0.34, "C8": 1.95, "C9": 0.39, "H1": 0.07, "H2": 0.06, "H3": 0.03, "H4": 0.09, "H5": 0.07, "H6": 0.05, "H7": 0.02, "H8": 0.04, "H9": 0.09, "H10": 0.18, "H11": 0.03, "H12": 0.06, "H13": 0.05, "H14": 0.02, "O1": -1.12, "O2": -1.11, "O3": -1.22, "N1": -0.88, "N2": -0.1, "N3": -0.62, "N4": -1.25}, "mean_basin_volumes_Å3": {"C": 7.6, "H": 6.0, "O": 15.5, "N": 11.9}}, "structure": {"cell": {"a": 4.536, "b": 13.886, "c": 9.033, "beta": 116.66}, "sites": [["C", "2a", 0, 0.0027, 0], ["C", "2a", 0.0748, 0.366, 0.3294], ["C", "2a", 0.0851, 0.2022, 0.0573], ["C", "2a", 0.2274, 0.4429, 0.7306], ["C", "2a", 0.2666, 0.4597, 0.1726], ["C", "2a", 0.2933, 0.1268, 0.1806], ["C", "2a", 0.7804, 0.0732, 0.8682], ["C", "2a", 0.8745, 0.2172, 0.7508], ["C", "2a", 0.9587, 0.3829, 0.6737], ["H", "2a", 0.0402, 0.4401, 0.0621], ["H", "2a", 0.1542, 0.3086, 0.4217], ["H", "2a", 0.2145, 0.0158, 0.4795], ["H", "2a", 0.2282, 0.2671, 0.0717], ["H", "2a", 0.37, 0.1532, 0.3064], ["H", "2a", 0.4714, 0.4603, 0.1402], ["H", "2a", 0.5143, 0.1105, 0.164], ["H", "2a", 0.5521, 0.0865, 0.8785], ["H", "2a", 0.7167, 0.0446, 0.7456], ["H", "2a", 0.7153, 0.3881, 0.5713], ["H", "2a", 0.8617, 0.3417, 0.2168], ["H", "2a", 0.8641, 0.0631, 0.4945], ["H", "2a", 0.8716, 0.2192, 0.0785], ["H", "2a", 0.9995, 0.4289, 0.3773], ["O", "2a", 0.1083, 0.041, 0.1625], ["O", "2a", 0.3467, 0.3877, 0.2972], ["O", "2a", 0.6654, 0.1975, 0.6115], ["N", "2a", 0.0643, 0.304, 0.7713], ["N", "2a", 0.3863, 0.3136, 0.8826], ["N", "2a", 0.4828, 0.3971, 0.8574], ["N", "2a", 0.9569, 0.1642, 0.8881]], "relaxed_in": "r²SCAN+rVV10", "starting_structure": "a measured one from the Crystallography Open Database"}, "ground_state": {"method": "r²SCAN+rVV10", "program": "our DFT code", "energy_above_hull_meV_per_atom": 274, "magnetic_order": "none"}, "notes_on_the_results": {"notes": ["The basins leave out 3% of the cell, where the density is under 0.001 electrons per bohr³.", "The remaining notes are on the crystal's structure and ground state.", "Its volume ends 6% smaller than in the measured structure from which it began. The calculation leaves out thermal and zero-point expansion."]}, "run_times": {"this_property": ["Our DFT code, r²SCAN+rVV10 single point with Bader charges (60 atoms, 84 k-points): 46 s on 16 vCPUs (AMD EPYC)."]}}